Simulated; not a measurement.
{"formula": "CuAlO2", "space_group": "R-3m", "property": "core-level shift in X-ray photoemission", "of": {"line": "Cu 2p", "reference": "copper, in space group 225"}, "method": {"name": "r²SCAN without spin–orbit coupling, with a core electron taken out of one atom in a supercell of 64 atoms, and the valence electrons relaxed (ΔSCF). Our own script subtracts the reference crystal's result", "program": "VASP 6.6.1, with our DFT code and pydefect 0.10.1 for a charged supercell's images", "known_error": "In our tests on 16 lines of oxides with a gap, 11 shifts were 0.4 to 1.5 eV above the measured ones, by 1.1 on average, and the others, which were Ti's and those of the narrow-gap Bi₂O₂Se, were up to 0.8 below them."}, "notes": ["The hole leaves the supercell charged. The screening part includes a correction of +0.46 eV for its periodic images, with the electrons' permittivity of 4.2 to 5.8 that our DFT code gives in r²SCAN.", "Counted from the valence band's top, as the known error's measurements of such crystals are too, a shift tells as much of that top as of the atom's charge. Counted from the Fermi level, as most spectra are, the line would lie higher by up to that top's real distance from the conduction band. The top is r²SCAN's, whose error differs between kinds of state, so a small shift between two crystals with unlike tops may be the functional's.", "A positive shift is a higher binding energy than the reference's. The initial-state part is from the level's depth in the ground state, and the screening part is positive where the hole is screened less well than in the reference. Satellites, vibrations and surfaces are left out.", "The level's depth is from the crystal's own cell, and the screening part from two runs of the supercell with the same settings, with the hole and without. There the hole's atom is a species of its own, and the others may have softer PAW files.", "The reference was calculated at its measured structure.", "The remaining notes are on the crystal's structure and ground state.", "r²SCAN puts Cu's and Ag's filled d levels too high, so such a compound's gap is typically 0.8 to 1.5 eV too narrow, and can close."], "structure": {"cell": {"a": 2.845, "c": 16.943}, "sites": [["Cu", "3a", 0, 0, 0], ["Al", "3b", 0, 0, 0.5], ["O", "6c", 0, 0, 0.1098]], "relaxed_in": "r²SCAN", "starting_structure": "a calculated one from the Materials Project"}, "values": {"binding_energy_from_the_valence_band_top_eV": 932.39, "binding_energy_shift_eV": -0.31, "initial_state_part_eV": -1.27, "screening_part_eV": 0.96, "counted_from": "the valence band's top", "reference_counted_from": "the Fermi level"}, "ground_state": {"method": "r²SCAN", "program": "our DFT code", "energy_above_hull_meV_per_atom": 0, "magnetic_order": "none"}, "run_times": {"this_property": ["Our DFT code, r²SCAN DFPT permittivity and Born charges with their ground state (4 atoms, 500 k-points, 500-point k-mesh for the density and further k-points of its own for the field's response): 12 s on 4 vCPUs (AMD EPYC).", "pydefect, image-charge correction: 2 s on 4 vCPUs (AMD EPYC).", "Its runs, timed or not, include those on its reference."]}}